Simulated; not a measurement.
{"formula": "RbAgCoCl6", "space_group": "C2", "property": "magnetic ground state among collinear orders", "method": {"name": "r²SCAN+U+rVV10 (U = 2.3 eV on Co)", "program": "dft", "known_error": "On oxides and halides with a U in our tests, it told rightly whether a magnet has a net moment or is an antiferromagnet in 158 of 184, missed measured ordered moments by 0.3 μB on average, and gave an order to 10 of 11 that really have none. Its competing phases and elements may have used any of our builds. Put on one zero, their energies agreed within 0.13 meV per atom in nine of ten, but about one magnetic run in fifty ended in another state."}, "notes": ["The moments are spins alone, and a site's is that within a sphere whose radius is about 0.4 of its atom's shortest bond.", "A label such as Cl3 counts that element's sites, in the structure's order.", "The crystal's structure is within 0.1 Å of space group P312.", "With a U, an order of the d orbitals can distort a crystal far more than it really does."], "caution": "Some of these results are doubtful; see the notes after them.", "values": {"magnetic_order": "antiferromagnetic", "kind_of_order_is_decided_in_this_method": false, "net_moment_μB_per_formula_unit": 0.0, "site_moments_μB": {"Ag": [0.61, -0.61], "Co": [2.68, -2.68], "Cl3": [0.22, -0.22], "Cl2": [0.23, -0.23], "Cl1": [0.23, -0.23]}, "list_of_orders": [{"order": "the ground state's order (spins opposed in none of the Co–Co pairs at 6.35 Å and all at 7.30 Å)", "energy_meV_per_magnetic_atom": -0.3}, {"order": "parallel spins", "energy_meV_per_magnetic_atom": 0}, {"order": "spins opposed in 2/3 of the Co–Co pairs at 6.35 Å and all at 7.30 Å", "energy_meV_per_magnetic_atom": 5.1}, {"order": "spins opposed in 2/3 of the Co–Co pairs at 6.35 Å and none at 7.30 Å", "energy_meV_per_magnetic_atom": 9.5}]}, "structure": {"cell": {"a": 6.321, "b": 11.032, "c": 7.304, "beta": 90.07}, "sites": [["Rb", "2a", 0, 0, 0], ["Ag", "2b", 0, 0.6656, 0.5], ["Co", "2b", 0, 0.3327, 0.5], ["Cl", "4c", 0.1279, 0.4959, 0.6961], ["Cl", "4c", 0.1755, 0.1844, 0.6929], ["Cl", "4c", 0.1863, 0.819, 0.6934]], "relaxed_in": "r²SCAN+U+rVV10 (U = 2.3 eV on Co)", "starting_structure": "a calculated one from the Alexandria database"}, "ground_state": {"method": "r²SCAN+U+rVV10", "program": "dft", "energy_above_hull_meV_per_atom": 96}, "notes_on_the_results": {"notes": ["By their coarse meshes of k-points, the list's energies can be several meV off.", "The crystal's relaxation began in space group P312 with 9 atoms in the primitive cell, and didn't keep that symmetry.", "The magnetic order is undecided, since the lowest states are too close to rank with confidence. One of them has a net moment of 5.0 μB per formula unit, and the values are for another. Spins are parallel out to 6.36 Å, and opposed in all of the Ag–Ag pairs at 7.30 Å and in all of the Co–Co pairs at 7.30 Å. The spins form alternating (001) layers, 7.3 Å apart. With its spins parallel, the net moment is 5.00 μB per formula unit, which counts the spin outside the spheres too.", "This is the lowest state found from 25 collinear starts. The list's distances and energies, per Ag or Co atom, are from rougher runs with fewer k-points, on one structure close to the final one. With the two compared states relaxed and with the full k-points, this state lies 0.3 meV per Ag or Co atom below parallel spins. The list leaves out further states, from +12.0 up.", "The starting structure's symmetry leaves electrons in a partly filled degenerate level, which this order's lower symmetry splits. Parallel spins weren't found with the same distortion, so the small difference between the two may hold more than a coupling of the spins.", "The electrons with a U may settle in several states, and this is the lowest that a search found in this cell. The orbitals with a U have less symmetry than the starting structure, and the atoms were free to follow.", "The crystal has moments on Ag, which has no U, and in our tests on such compounds the gap in r²SCAN+U+rVV10 was typically a third of HSE06's."]}}